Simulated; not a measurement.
{"formula": "MnPd4Al", "space_group": "Cmmm", "property": "Bader charges", "method": {"name": "r²SCAN, with Bader's analysis of the density", "program": "our DFT code", "known_error": "In our tests on over 100 crystals, our DFT code's and VASP's mean charges of an element differed by 0.01 e in the median, and by about 0.3 e at most, in perchlorates, where our DFT code's match a calculation with all the electrons."}, "notes": ["A Bader charge is not an oxidation state: in a salt it's usually smaller, and in an alloy it also counts how the atoms share the space.", "Our own script averages the atoms' charges, and gives any maximum of the density on a bond between two like atoms of a non-metal or metalloid to those atoms.", "Electrons between the atoms, as in an electride, count as an atom's unless the density has a maximum there.", "The remaining notes are on the crystal's structure and ground state.", "r²SCAN can give a metal moments that are too large, or that the real one lacks, and can choose the wrong order."], "values": {"mean_charges_e": {"Mn": 0.9, "Pd": -0.69, "Al": 1.87}, "mean_basin_volumes_Å3": {"Mn": 10.2, "Pd": 17.8, "Al": 6.3}}, "structure": {"cell": {"a": 4.131, "b": 10.285, "c": 4.125}, "sites": [["Mn", "2a", 0, 0, 0], ["Pd", "4i", 0, 0.346, 0], ["Pd", "4j", 0, 0.1548, 0.5], ["Al", "2c", 0.5, 0, 0.5]], "relaxed_in": "r²SCAN", "starting_structure": "a calculated one from the Alexandria database"}, "ground_state": {"method": "r²SCAN", "program": "our DFT code", "energy_above_hull_meV_per_atom": 32, "magnetic_order": "antiferromagnetic"}, "run_times": {"this_property": ["Our DFT code, r²SCAN single point with Bader charges (24 atoms, 320 k-points, spin-polarised): 2.5 min on 16 vCPUs (AMD EPYC)."]}}